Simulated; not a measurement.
{"formula": "Ag6CuS4", "space_group": "C2", "property": "plasma frequency and Fermi velocity", "method": {"name": "r²SCAN", "program": "The DFT code and BoltzTraP2 26.3.1", "known_error": "In our tests on 28 metals, its plasma frequencies missed the measured ones by 13% in the median and were mostly too high, most of all in the magnets Fe and FeSn, at 1.7 and 2.6 times the measured."}, "notes": ["BoltzTraP2 interpolated the bands from 792 irreducible k-points. The sums over the Fermi surface are at 300 K, without spin–orbit coupling. The plasma frequency is Drude's, unscreened. All electrons are taken to have one mean free path λ, which isn't calculated. Correlations that make electrons heavier are left out."], "structure": {"cell": {"a": 13.014, "b": 6.499, "c": 5.228, "beta": 111.23}, "sites": [["Ag", "2a", 0, 0, 0], ["Ag", "2b", 0, 0.5659, 0.5], ["Ag", "4c", 0.1625, 0.9016, 0.5571], ["Ag", "4c", 0.1637, 0.2668, 0.8817], ["Cu", "2a", 0, 0.4569, 0], ["S", "4c", 0.1268, 0.7091, 0.9483], ["S", "4c", 0.1335, 0.2639, 0.3584]], "relaxed_in": "r²SCAN", "starting_structure": "a calculated one from the Alexandria database"}, "values": {"plasma_frequency_eV": 1.59, "rms_fermi_velocity_1e5_m_per_s": 2.14, "resistivity_times_mean_free_path_1e-16_ohm_m2": 46.0, "lowest_plasma_frequency_eV": 1.18, "highest_plasma_frequency_eV": 1.97, "resistivity_times_mean_free_path_along_best_axis_1e-16_ohm_m2": 32.4, "resistivity_times_mean_free_path_along_worst_axis_1e-16_ohm_m2": 77.1}, "ground_state": {"method": "r²SCAN", "program": "dft", "energy_above_hull_meV_per_atom": 81, "magnetic_order": "none"}, "notes_on_the_results": {"notes": ["The plasma frequency is 1.97 eV at 5° from c, 1.52 at 5° from the normal to the bc plane and 1.18 along b, with a root mean square of 1.59. On their own k-mesh, these sums have 0.40 states per eV and atom at the Fermi level.", "The resistivity times λ is 32.4 × 10⁻¹⁶ Ω m² at 7° from c, 46.8 at 7° from the normal to the bc plane and 77.1 along b, with a harmonic mean of 46.0."]}, "run_times": {"this_property": ["r²SCAN single point with band energies, 5 runs (11 atoms, 216 k-points): from 12 s (bands at 114 k-points) to 54 s (bands at 320 k-points) on 16 vCPUs, summing to 2.6 min.", "BoltzTraP2, band interpolation and Boltzmann transport, 3 runs (11 atoms, 4 bands): from 2 s (114 irreducible k-points) to 5 s (792 irreducible k-points) on 4 vCPUs (Intel Xeon), summing to 10 s.", "Together these used 43 vCPU-minutes."]}}